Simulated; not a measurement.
{"formula": "RbTl2Br4", "space_group": "P2/m", "property": "orbital make-up of the electronic states", "method": {"name": "r²SCAN+rVV10, with Löwdin's projections of the states", "program": "our DFT code", "known_error": "In our tests on 61 crystals, our DFT code and VASP agreed within 0.05 eV on a centre and 1 point on a share nine times in ten, but another choice of orbitals often changes a share by 10 to 60% of itself, and typically moves a centre by 0.1 eV, or by 0.3 for an early metal's d and 0.7 for a metal's p."}, "notes": ["Our DFT code projects the states on free atoms' orbitals, made orthogonal by Löwdin's method, and our own script averages over energy, so counts and shares are approximate.", "A shell's centre is the mean energy of the middle 80% of its filled states, over all its element's atoms, and its marks are the means around their 10% and 90% points. Its count includes its share of the bonds, so a formally empty shell has one too.", "Energies are from the valence-band top, and states are counted down to −17 eV. A shell may have gaps between its marks, so its centre is a mean and needn't be a level. Weight in a distant band can pull a mark far out, and the centre too.", "The shares of the highest filled and the lowest empty state are means over any states that are degenerate with them. Those within 0.3 eV can differ, since a flatter band nearby can outweigh that state.", "The rest of the states lies in shells that aren't named, such as most elements' outer s, or in no orbital, as between the atoms. Most metals' empty p shells aren't projected on, so their neighbours' counts and shares take in part of that weight.", "These states are calculated without spin–orbit coupling, which would split Br 4p, Rb 4p and Tl 6p.", "The remaining notes are on the crystal's structure and ground state.", "r²SCAN+rVV10 can choose the wrong magnetic order, or give one to a crystal that really has none."], "caution": "The crystal's structure or ground state is in some doubt; see the notes after the results.", "structure": {"cell": {"a": 7.946, "b": 4.64, "c": 8.414, "beta": 108.52}, "sites": [["Rb", "1a", 0, 0, 0], ["Tl", "1f", 0, 0.5, 0.5], ["Tl", "1g", 0.5, 0, 0.5], ["Br", "2m", 0.2026, 0, 0.6978], ["Br", "2n", 0.2299, 0.5, 0.2791]], "relaxed_in": "r²SCAN+rVV10", "starting_structure": "a calculated one from the Alexandria database"}, "values": {"filled_shells": {"Rb 4p": {"electrons_per_atom": 6.0, "centre_eV": -10.21, "lower_mark_eV": -10.3, "upper_mark_eV": -10.2}, "Tl 6s": {"electrons_per_atom": 1.8, "centre_eV": -4.23, "lower_mark_eV": -5.7, "upper_mark_eV": -0.5}, "Tl 6p": {"electrons_per_atom": 0.9, "centre_eV": null, "lower_mark_eV": null, "upper_mark_eV": -2.1}, "Br 4p": {"electrons_per_atom": 5.4, "centre_eV": -2.13, "lower_mark_eV": -3.6, "upper_mark_eV": -1.2}}, "shares_within_0.3_eV_of_the_valence_band_top_percent": {"Br 4p": 62, "Tl 6s": 35, "the rest": 3}, "shares_within_0.3_eV_of_the_conduction_band_bottom_percent": {"Br 4p": 60, "Tl 6s": 38, "the rest": 2}, "shares_of_the_highest_filled_state_percent": {"Br 4p": 63, "Tl 6s": 35, "the rest": 2}, "shares_of_the_lowest_empty_state_percent": {"Br 4p": 59, "Tl 6s": 38, "the rest": 3}}, "ground_state": {"method": "r²SCAN+rVV10", "program": "our DFT code", "energy_above_hull_meV_per_atom": 121, "magnetic_order": "antiferromagnetic"}, "notes_on_the_results": {"notes": ["Part of Tl 6p lies far down, among the s bands, which pull its lower mark down to −14.5 eV, and can pull its centre too, which comes out at −5.01 eV, so neither is given as a value.", "The highest energy at which Rb 4p holds most of the states is −10.14 eV, and the next band begins 4.30 eV above that.", "The remaining notes are on the crystal's structure and ground state.", "In r²SCAN+rVV10, a gap as narrow as this crystal's is often half the real one, or less.", "By the formula's charges, its Tl has a partly filled s shell, so in the real crystal those ions may split into two valences, and have no moments. In our tests the lowest forms of BaBiO₃, SrBiO₃ and BiO₂ had two Bi sites and no moments."]}, "run_times": {"this_property": ["Our DFT code, r²SCAN+rVV10 single point with density of states (14 atoms, 4×4×4 k-mesh, 448-point k-mesh for the density of states, spin-polarised): 2.0 min on 16 vCPUs (Intel Xeon)."]}}